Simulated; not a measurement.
{"formula": "Ac2CuCoO6", "space_group": "C2/m", "property": "refractive index and optical absorption", "method": {"name": "r²SCAN+U by independent particles, moved to HSE06's gap, without excitons, local fields, phonons or spin–orbit coupling", "program": "dft", "known_error": "We have no test on magnets, and in our tests on 54 other crystals with direct gaps over 1.2 eV, it missed the refractive index measured below the gap by 3% on average."}, "notes": ["HSE06 can hold up moments and open a false gap in a compound that is really a metal, as many with one d electron or a mixed valence are.", "The onsets share the error of HSE06's gap. In our tests on 44 magnetic insulators of 3d metals, HSE06 missed the measured gap, mostly an edge of absorption, by 0.7 eV on average, and was usually too wide.", "Coordinates of k are in the reciprocal axes of the conventional cell.", "The remaining notes are on the crystal's structure and ground state.", "r²SCAN+U can choose the wrong magnetic order, or give one to a crystal that really has none."], "caution": "Some of these results are doubtful; see the notes after them.", "structure": {"cell": {"a": 7.725, "b": 7.957, "c": 5.534, "beta": 134.29}, "sites": [["Cu", "2c", 0, 0, 0.5], ["Co", "2d", 0, 0.5, 0.5], ["Ac", "4g", 0, 0.2502, 0], ["O", "4h", 0, 0.2488, 0.5], ["O", "4i", 0.2366, 0, 0.4615], ["O", "4i", 0.268, 0, 0.9975]], "relaxed_in": "r²SCAN+U (U = 2.3 eV on Co)", "starting_structure": "a calculated one from the Alexandria database"}, "values": {"refractive_index_at_long_wavelengths": 2.83, "electronic_permittivity": 8.0, "refractive_index_at_589_nm": 4.75, "refractive_index_at_589_nm_by_polarisation": {"perpendicular to the ab plane": 4.16, "along b": 4.28, "along a": 5.8}, "birefringence_at_long_wavelengths": 0.178, "birefringence_at_589_nm": 1.643, "abbe_number": null, "onset_of_direct_absorption_at_1_per_μm_eV": 2.06, "onset_above_band_gap_eV": 0.84, "onset_of_direct_absorption_at_10_per_μm_eV": 2.1, "direct_absorption_at_589_nm_per_μm": 13, "efficiency_of_an_ideal_solar_cell_0.5_μm_thick_by_direct_absorption_percent": 10.9}, "ground_state": {"method": "r²SCAN+U", "program": "dft", "energy_above_hull_meV_per_atom": 0, "magnetic_order": "ferrimagnetic"}, "notes_on_the_results": {"notes": ["Every transition is moved up by 1.07 eV, which makes the least direct gap 2.06 eV, as in HSE06. The band gap in HSE06 is 1.22 eV, and without phonons nothing is absorbed between the two.", "The transition across r²SCAN+U's least direct gap, at the zone-boundary point k = (0.5, 0.5, −0.5), is allowed: its Kane energy 2|p|²/m is 1.26 eV, as a mean over polarisations.", "The polarisations' onsets lie close together: their spread, from where one reaches 1 per μm to where all do, is 0.02 eV.", "Up to 9 eV, the mean ε₂, smoothed by 0.1 eV, has peaks of 14 at 2.4 eV and 6.5 at 3.6 eV.", "Light of 589 nm lies above the direct gap, so the index there is the real part of a complex one, which we haven't tested and which can change fast with the wavelength. The mean index doesn't rise from 656 nm to 486, where it is 3.60 and 2.88, so it has no Abbe number.", "The mean indices, the absorption, its onsets and the efficiency are from n and k averaged over the three principal polarisations, whose permittivities are the eigenvalues of the complex tensor. The electronic permittivity is the mean of those eigenvalues in the static limit, and so needn't be the mean index squared. At 589 nm the three polarisations have indices of 4.18, 4.28 and 5.79, and coefficients 4πk/λ of 5.0, 5.5 and 29 per μm. The principal polarisations aren't all linear here, so their indices differ from those of linear ones, which give the birefringence. Where the polarisations differ much, a real film or powder can be far from their mean, depending on its grains' size and orientation.", "Sunlight (AM1.5G) offers 39.1 mA/cm² above the band gap of 1.22 eV, of which a film 500 nm thick on a mirror, with no reflection at its front, absorbs 13.3 by direct transitions. With only the radiative loss of a perfect absorber with that gap, a film's efficiency would be 10.9%. With so indirect a gap a real film also absorbs with a phonon's help, as silicon does, and could be far more efficient. That is as uncertain as the absorption near the edge.", "The shift exceeds the gap that it corrects, so the strength of the absorption near the edge is uncertain. Where that absorption is strong, the index is uncertain too, even at long wavelengths. In a magnet one shift for all transitions is crude, and those within an ion's own shell, which colour many such crystals, are missing.", "The remaining notes are on the crystal's structure and ground state.", "The crystal has moments on Cu, which has no U, and in our tests on such compounds so narrow a gap in r²SCAN+U was typically a seventh of HSE06's."]}, "run_times": {"this_property": ["HSE06 single point (10 atoms, 4×4×4 k-mesh, spin-polarised): 73 s on 16 vCPUs (Intel Xeon).", "r²SCAN+U single point with independent-particle optics, 2 runs (10 atoms, 7×7×7 k-mesh, spin-polarised): 43 s (1 k-point for the optics, 43 empty bands) and 6.9 min (57 empty bands, k·p interpolation between the k-points) on 16 vCPUs (AMD EPYC).", "Together these used 2.4 vCPU-hours."]}}